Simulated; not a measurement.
{"material": "amorphous Si₆₅Al₂₁B₁₄ oxynitride with 53% N", "family": "silicate glasses and oxynitrides", "design": {"base": "Si", "second": "B", "second_percent": 14, "third": "Al", "third_percent": 21, "fourth": null, "fourth_percent": 0, "nitrogen": 53}, "nominal_atomic_percent": {"Al": 8.6, "B": 5.73, "N": 31.3, "O": 27.76, "Si": 26.61}, "method": "One cell of this glass, which learned potentials quenched from the melt and DFT then relaxed. One cell's values scatter about the glass's. Springs kept the hot anions from pairing. So fast a quench leaves more disorder than a real glass has, and the composition may really crystallise or unmix. VASP then calculated the cells in r²SCAN+rVV10 at one k-point, without spin. A cell counts as relaxed if no force is over 0.15 eV/Å. A learned potential proposes how the ions follow a strain or a field, and directions in which it slides are pinned. That can leave one cell's modulus a fifth too high. The moduli are Voigt's averages, an upper bound. Neighbours are counted within 1.32 times the cation's usual distance to its three nearest anions, and their means are over the cations. The mean bond length averages each kind of bond's median. The formation energy is from the elements' crystals and molecules, whose runs had their own cutoff and k-meshes, with no correction. The electrons' responses are plain r²SCAN's. The spectrum is of independent electrons on a finer mesh, with the empty bands raised by HSE06's shift. Tauc's line is fitted where α is 30,000 to 200,000 per cm, and no gap is given where it ends well below the cells' lowest transitions. The index is at 633 nm, from ε∞ in a finite field, with that spectrum's dispersion.", "check_against_measurements": {"summary": "Against measurements on dense films and bulk glasses of oxides and oxynitrides, this method's mean error, and its root-mean-square error in a change, were: density 1% low and 5% (45 cases); Young's modulus 18% low and 21% (29 cases); index 1% high and 3% (34 cases); dielectric constant κ 3% low and 37% (76 cases); Tauc gap 13% low and 23% (31 cases, and 1 with no value). Over amorphous materials of all sorts, they were 1% high and 2% for 50 bond lengths, and 1% high and 13% for 53 coordination numbers. No formation energy or thermal conductivity was compared.", "properties": {"density": {"bar": "met", "least_change_taken_as_resolved": "12%"}, "Young's modulus": {"bar": "missed, with an error in a change of 21% (23% among films), against a bar of 11% and 64% for predicting no change", "least_change_taken_as_resolved": "26%"}, "refractive index": {"bar": "missed, with an error in a change of 4.1% among films, against a bar of 3.5% and 19% for predicting no change", "least_change_taken_as_resolved": "7%"}, "dielectric constant κ": {"bar": "missed, with an error in a change of 37% (45% among films), against a bar of 15% and 90% for predicting no change", "least_change_taken_as_resolved": "45%"}, "Tauc gap": {"bar": "missed, with an error in a change of 23%, against a bar of 9% and 39% for predicting no change", "least_change_taken_as_resolved": "26%"}, "mean bond length": {"bar": "missed, with an error in a change of 2.7% among films, against a bar of 2% and 22% for predicting no change", "least_change_taken_as_resolved": "4%"}, "mean coordination number": {"bar": "missed, with an error in a change of 13% (15% among films), against a bar of 10% and 69% for predicting no change", "least_change_taken_as_resolved": "17%"}}}, "atoms_in_the_cell": {"Al": 8, "B": 6, "N": 32, "O": 27, "Si": 27}, "density_g_per_cm3": 2.717, "youngs_modulus_gpa": 162.049, "mean_coordination": 3.878, "mean_bond_length_angstrom": 1.7, "formation_energy_ev_per_atom": -1.827, "static_dielectric_constant": 6.823, "refractive_index": 1.798, "tauc_gap_ev": 5.234, "bulk_modulus_gpa": 106.327, "shear_modulus_gpa": 65.028, "electronic_dielectric_constant": 3.161, "hse06_gap_between_levels_at_gamma_ev": 4.328, "failures": [], "structure_from_the_learned_potential": {"cubic_cell_side_angstrom": 10.56, "positions_angstrom": {"Al": [[6.991, 1.453, 7.383], [0.992, 4.392, 7.271], [2.941, 5.203, 8.919], [6.831, 6.722, 6.539], [6.535, 3.306, 5.008], [0.234, 7.966, 3.397], [4.674, 5.784, 3.755], [8.344, 4.552, 7.816]], "B": [[4.258, 2.207, 2.17], [9.164, 4.122, 5.565], [1.302, 9.323, 1.281], [5.126, 6.031, 0.106], [2.93, 7.67, 2.295], [0.699, 3.308, 4.389]], "N": [[1.403, 4.143, 9.084], [2.705, 8.953, 1.496], [2.251, 6.055, 7.235], [8.754, 1.795, 7.935], [5.493, 2.484, 1.5], [5.072, 6.455, 5.527], [1.163, 1.539, 7.795], [9.813, 4.878, 6.688], [7.962, 3.783, 1.912], [2.167, 0.526, 5.505], [1.03, 1.97, 3.664], [0.534, 6.721, 5.069], [3.325, 10.239, 7.906], [4.876, 0.08, 0.011], [0.132, 10.002, 8.419], [9.915, 0.72, 5.619], [8.768, 8.054, 9.867], [7.516, 6.102, 8.114], [6.223, 0.058, 8.28], [10.118, 1.964, 10.448], [7.084, 0.353, 5.967], [1.737, 7.052, 2.841], [10.343, 7.446, 7.401], [6.067, 8.339, 6.703], [8.26, 7.044, 5.256], [9.679, 3.546, 4.41], [3.378, 1.075, 2.042], [1.332, 3.345, 5.8], [9.042, 7.797, 2.531], [4.889, 2.136, 9.097], [4.247, 4.641, 7.61], [5.852, 4.345, 3.671]], "O": [[4.221, 9.376, 5.122], [8.057, 5.922, 0.338], [2.165, 8.557, 6.294], [0.588, 9.592, 3.867], [8.351, 9.748, 4.002], [0.836, 0.067, 1.514], [1.735, 2.903, 1.047], [7.812, 4.14, 5.958], [1.136, 4.38, 3.468], [4.129, 7.056, 2.63], [6.321, 8.152, 3.883], [8.437, 9.225, 7.493], [3.862, 5.844, 10.222], [7.618, 2.029, 4.147], [6.035, 2.815, 6.717], [3.078, 5.434, 4.742], [5.945, 7.022, 10.119], [8.437, 3.821, 9.545], [3.651, 2.191, 6.743], [0.385, 8.402, 0.865], [5.651, 5.174, 1.084], [9.376, 1.543, 2.449], [8.955, 10.131, 0.879], [7.338, 1.641, 10.349], [3.545, 3.168, 2.893], [10.325, 4.516, 0.662], [2.306, 0.228, 10.162]], "Si": [[9.648, 6.56, 6.068], [7.979, 8.139, 3.869], [4.677, 0.286, 8.833], [6.928, 9.657, 7.115], [5.333, 8.208, 5.212], [8.674, 2.135, 9.587], [3.091, 9.867, 6.2], [0.724, 3.387, 10.468], [1.281, 7.314, 6.615], [10.164, 0.857, 7.374], [5.707, 1.628, 0.028], [9.615, 8.644, 8.425], [8.33, 0.493, 4.926], [6.204, 3.983, 2.038], [2.183, 2.266, 2.481], [8.742, 2.836, 3.145], [9.986, 0.784, 1.154], [2.089, 1.984, 6.402], [3.722, 5.653, 6.338], [1.744, 0.14, 8.653], [7.515, 6.841, 9.662], [1.62, 5.81, 3.962], [8.739, 4.541, 0.594], [0.769, 0.476, 4.537], [4.654, 3.028, 7.669], [9.289, 8.519, 0.94], [3.4, 10.431, 0.853]]}}, "structure_relaxed_by_dft": {"cubic_cell_side_angstrom": 10.546, "positions_angstrom": {"Al": [[6.989, 1.448, 7.369], [0.987, 4.388, 7.262], [2.93, 5.206, 8.912], [6.812, 6.713, 6.522], [6.521, 3.294, 5.007], [0.233, 7.944, 3.361], [4.659, 5.76, 3.742], [8.324, 4.552, 7.804]], "B": [[4.256, 2.211, 2.182], [9.148, 4.115, 5.563], [1.305, 9.31, 1.28], [5.111, 6.038, 0.115], [2.93, 7.647, 2.278], [0.689, 3.297, 4.378]], "N": [[1.403, 4.14, 9.067], [2.708, 8.935, 1.488], [2.243, 6.041, 7.221], [8.752, 1.787, 7.924], [5.497, 2.479, 1.52], [5.058, 6.442, 5.515], [1.163, 1.533, 7.786], [9.799, 4.876, 6.68], [7.957, 3.783, 1.909], [2.166, 0.528, 5.497], [1.016, 1.958, 3.653], [0.538, 6.71, 5.054], [3.323, 10.229, 7.898], [4.877, 0.081, 0.02], [0.134, 9.985, 8.422], [9.907, 0.707, 5.61], [8.755, 8.042, 9.851], [7.491, 6.096, 8.101], [6.208, 0.059, 8.262], [10.111, 1.968, 10.441], [7.082, 0.345, 5.954], [1.742, 7.031, 2.827], [10.334, 7.447, 7.379], [6.046, 8.33, 6.689], [8.245, 7.032, 5.247], [9.661, 3.542, 4.408], [3.374, 1.082, 2.051], [1.325, 3.344, 5.784], [9.025, 7.772, 2.523], [4.871, 2.142, 9.105], [4.25, 4.648, 7.611], [5.857, 4.343, 3.674]], "O": [[4.211, 9.369, 5.095], [8.043, 5.912, 0.328], [2.184, 8.537, 6.288], [0.595, 9.558, 3.86], [8.341, 9.738, 3.972], [0.84, 0.069, 1.517], [1.749, 2.907, 1.042], [7.793, 4.126, 5.962], [1.128, 4.365, 3.442], [4.133, 7.032, 2.619], [6.311, 8.15, 3.873], [8.423, 9.204, 7.484], [3.845, 5.86, 10.21], [7.603, 2.026, 4.141], [6.014, 2.795, 6.709], [3.064, 5.42, 4.735], [5.934, 7.037, 10.129], [8.449, 3.824, 9.52], [3.64, 2.204, 6.75], [0.382, 8.384, 0.876], [5.636, 5.16, 1.076], [9.353, 1.531, 2.451], [8.944, 10.115, 0.867], [7.326, 1.662, 10.323], [3.539, 3.182, 2.904], [10.321, 4.522, 0.664], [2.31, 0.227, 10.156]], "Si": [[9.636, 6.553, 6.054], [7.968, 8.126, 3.86], [4.673, 0.291, 8.829], [6.913, 9.641, 7.102], [5.32, 8.199, 5.197], [8.673, 2.133, 9.573], [3.094, 9.861, 6.19], [0.734, 3.392, 10.454], [1.285, 7.303, 6.594], [10.153, 0.846, 7.363], [5.699, 1.634, 0.046], [9.603, 8.631, 8.415], [8.319, 0.492, 4.909], [6.201, 3.984, 2.042], [2.178, 2.275, 2.485], [8.73, 2.834, 3.141], [9.975, 0.783, 1.156], [2.086, 1.987, 6.393], [3.712, 5.642, 6.328], [1.744, 0.142, 8.649], [7.495, 6.837, 9.646], [1.613, 5.791, 3.944], [8.733, 4.537, 0.595], [0.77, 0.464, 4.523], [4.649, 3.032, 7.677], [9.268, 8.499, 0.936], [3.408, 10.418, 0.864]]}}, "run_times": ["melt and quench on the learned potential PET-MAD-S 1.6 (with VASP's single points, to correct its pressure), 6 runs (98 to 103 atoms): 6,267 to 7,781 s each on 4 vCPUs (AMD EPYC).", "r²SCAN+rVV10 relaxation in VASP, 6 runs (98 to 103 atoms): 203 to 664 s each on 16 vCPUs (AMD EPYC, Intel Xeon).", "r²SCAN response to a field in VASP, 4 runs (98 to 100 atoms): 437 to 1,081 s each on 16 vCPUs (AMD EPYC, Intel Xeon).", "r²SCAN+rVV10 force constants in VASP, 4 runs (98 to 100 atoms): 645 to 1,081 s each on 16 vCPUs (AMD EPYC).", "r²SCAN+rVV10 elastic constants in VASP, 6 runs (98 to 103 atoms): 581 to 1,030 s each on 16 vCPUs (AMD EPYC, Intel Xeon).", "HSE06 levels in VASP, 4 runs (98 to 100 atoms): 125 to 194 s each on 16 vCPUs (AMD EPYC).", "r²SCAN optical spectrum in VASP, 4 runs (98 to 100 atoms): 457 to 565 s each on 16 vCPUs (AMD EPYC)."]}